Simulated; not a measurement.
{"formula": "Cr5C2", "space_group": "C2/c", "property": "plasma frequency and Fermi velocity", "method": {"name": "r²SCAN", "program": "The DFT code and BoltzTraP2 26.3.1", "known_error": "In our tests on 28 metals, its plasma frequencies missed the measured ones by 13% in the median and were mostly too high, most of all in the magnets Fe and FeSn, at 1.7 and 2.6 times the measured."}, "notes": ["BoltzTraP2 interpolated the bands from 1146 irreducible k-points. The sums over the Fermi surface are at 300 K, without spin–orbit coupling. The plasma frequency is Drude's, unscreened. All electrons are taken to have one mean free path λ, which isn't calculated. Correlations that make electrons heavier are left out.", "These are the figures of the magnetic order that is given, and can change much with that order.", "The remaining notes are on the crystal's structure and ground state.", "r²SCAN puts the magnetic metals Cr, Fe and Co too low in energy beside many of their compounds, so one that has been made can seem unstable, most of all where that element is among its competing phases.", "r²SCAN can give a metal moments that are too large, or that the real one lacks, and can choose the wrong order."], "caution": "The crystal's structure or ground state is in some doubt; see the notes after the results.", "structure": {"cell": {"a": 11.501, "b": 4.608, "c": 5.157, "beta": 97.51}, "sites": [["Cr", "4e", 0, 0.0931, 0.25], ["Cr", "8f", 0.0996, 0.4094, 0.924], ["Cr", "8f", 0.2194, 0.0924, 0.3103], ["C", "8f", 0.1125, 0.1874, 0.5876]], "relaxed_in": "r²SCAN", "starting_structure": "a calculated one from the Alexandria database"}, "values": {"plasma_frequency_eV": 2.58, "rms_fermi_velocity_1e5_m_per_s": 1.99, "resistivity_times_mean_free_path_1e-16_ohm_m2": 15.7, "lowest_plasma_frequency_eV": 2.2, "highest_plasma_frequency_eV": 2.89, "resistivity_times_mean_free_path_along_best_axis_1e-16_ohm_m2": 12.6, "resistivity_times_mean_free_path_along_worst_axis_1e-16_ohm_m2": 19.8, "spin_polarisation_of_current_percent": 16}, "ground_state": {"method": "r²SCAN", "program": "dft", "energy_above_hull_meV_per_atom": 90, "magnetic_order": "ferrimagnetic", "kind_of_order_is_decided_in_this_method": false}, "notes_on_the_results": {"notes": ["The plasma frequency is 2.89 eV at 11° from a, 2.59 at 11° from the normal to the ab plane and 2.20 along b, with a root mean square of 2.58.", "The resistivity times λ is 12.6 × 10⁻¹⁶ Ω m² at 4° from a, 16.3 at 4° from the normal to the ab plane and 19.8 along b, with a harmonic mean of 15.7.", "The mean plasma frequency is 1.96 eV for the majority spin and 1.67 eV for the minority spin, which add in squares. In these sums the two spins have 0.31 and 0.31 states per eV and atom, with root-mean-square velocities of 2.13 and 1.83 × 10⁵ m/s. With one relaxation time, the current's spin polarisation is 16%, in favour of the majority spin.", "The remaining notes are on the crystal's structure and ground state.", "The magnetic order is undecided, since the lowest states are too close to rank with confidence."]}, "run_times": {"this_property": ["r²SCAN single point with band energies, 6 runs (14 atoms, 720 k-points, spin-polarised): from 28 s (bands at 152 k-points) to 1.9 min (bands at 573 k-points) on 16 vCPUs, summing to 5.2 min.", "BoltzTraP2, band interpolation and Boltzmann transport, 3 runs (14 atoms): from 9 s (19 bands, 152 irreducible k-points) to 14 s (20 bands, 1,146 irreducible k-points) on 4 vCPUs (AMD EPYC), summing to 32 s.", "Together these used 86 vCPU-minutes."]}}